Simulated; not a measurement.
{"formula": "Sr7GeN6", "space_group": "Pbcn", "property": "point defect", "of": {"defect": "Ge on N's site", "site": ["N", "8d", 0.0448, 0.4043, 0.3559]}, "method": {"name": "HSE06 supercell at one k-point, with the atoms held where r²SCAN left them after a search in PBEsol, and corrected for its size", "program": "VASP 6.6.1, with our DFT code for the band gap and the permittivities, and pydefect 0.10.1 for the correction"}, "notes": ["Only the nearest neighbours are listed, so longer bonds may be left out.", "The remaining notes are on the crystal's structure and ground state.", "The gap in r²SCAN is typically 20 to 30% too narrow, by our tests."], "caution": "Some of these results are doubtful; see the notes after them.", "structure": {"cell": {"a": 11.555, "b": 6.565, "c": 13.832}, "sites": [["Sr", "4c", 0, 0.0624, 0.25], ["Sr", "8d", 0.0383, 0.2367, 0.5211], ["Sr", "8d", 0.205, 0.3914, 0.1228], ["Sr", "8d", 0.2253, 0.3555, 0.8741], ["Ge", "4c", 0, 0.5725, 0.25], ["N", "8d", 0.0448, 0.4043, 0.3559], ["N", "8d", 0.1264, 0.2572, 0.7091], ["N", "8d", 0.1661, 0.0945, 0.9975]], "relaxed_in": "r²SCAN", "starting_structure": "a measured one from the Crystallography Open Database"}, "values": {"host_band_gap_eV": 2.15, "stable_charges": [3, 2, 1, 0, -1], "further_charges_may_be_stable": true, "transition_levels": [{"charges": "+3/+2", "above_valence_band_eV": 0.21, "below_conduction_band_eV": 1.94}, {"charges": "+2/+1", "above_valence_band_eV": 0.85, "below_conduction_band_eV": 1.3}, {"charges": "+1/0", "above_valence_band_eV": 1.0, "below_conduction_band_eV": 1.15}, {"charges": "0/-1", "above_valence_band_eV": 1.39, "below_conduction_band_eV": 0.76}]}, "ground_state": {"method": "r²SCAN", "program": "our DFT code", "energy_above_hull_meV_per_atom": 0, "magnetic_order": "none"}, "notes_on_the_results": {"notes": ["Charges from +3 to −1 were calculated, in a supercell of 112 atoms whose images lie 13.1 Å apart. There, at one mean-value k-point, away from Γ, VASP relaxed 17 defect structures with PBEsol, and then, with r²SCAN, the best at each charge that the defect held. A relaxation stops, often at its first step in the second functional, once it is predicted to gain under 4 meV more in the first or 8 meV in the second, and that gain is counted. One that runs out of steps may have up to 50 meV left. The size correction (after Kumagai and Oba) uses a static permittivity of 17 to 20 by axis. Of three sites it is on the one that is lowest at a charge of −1, by 0.12 and 0.36 eV in PBEsol. Its other charges were started only there, and on another site its levels may differ.", "VASP then ran HSE06 on five of the defect's structures and on the perfect cell, with the atoms held. Those are the states that were stable in r²SCAN or might become so, and the hybrid hasn't tested any other charge. The valence-band top is the perfect cell's highest level, moved by r²SCAN's step from its k-point to the true top, and the gap of 2.2 eV is HSE06's by our DFT code.", "As the Fermi level rises through the gap, the defect's charge seems to go from +3 to +2, then +1, then 0, then −1. (+3/+2) lies 0.21 eV above the valence-band top and 1.94 eV below the conduction-band bottom. (+2/+1) lies 0.85 eV above the valence-band top and 1.30 eV below the conduction-band bottom. (+1/0) lies 1.00 eV above the valence-band top and 1.15 eV below the conduction-band bottom. (0/−1) lies 1.39 eV above the valence-band top and 0.76 eV below the conduction-band bottom.", "Counting from the valence-band top, the study from r²SCAN's energies, in the same gap, has (+3/+2) at 0.36 eV; (+2/0) at 0.95 eV; (0/−1) at 1.50 eV.", "At a charge of −1, it has 1 Ge at 2.38 Å and 6 Sr at 2.84 to 3.33 Å, where N had 1 Ge at 1.91 Å and 6 Sr at 2.54 to 3.17 Å, and lies 0.3 Å off the site. At a charge of 0, with one unpaired electron and 50% of the atoms' spin on one Ge, it has 1 Ge at 2.40 Å and 6 Sr at 2.87 to 3.32 Å, where N had 1 Ge at 1.91 Å and 6 Sr at 2.54 to 3.17 Å, and lies 0.3 Å off the site. At a charge of +1, it has 1 N at 2.34 Å, 1 Ge at 2.35 Å and 1 Sr at 2.84 Å, where N had 1 Ge at 1.91 Å and 3 Sr at 2.54 to 2.73 Å (of which 2 Sr are now 3.03 to 3.18 Å away), and lies 0.6 Å off the site, and one Sr atom has moved 0.8 Å away from the defect's site. At a charge of +2, with one unpaired electron and 47% of the atoms' spin on one Ge, it has 1 N at 2.10 Å, 1 Ge at 2.39 Å and 1 Sr at 2.84 Å, where N had 1 Ge at 1.91 Å and 3 Sr at 2.54 to 2.73 Å (of which 2 Sr are now 3.06 to 3.29 Å away), and lies 0.7 Å off the site, and one Sr atom has moved 0.9 Å away from the defect's site. At a charge of +3, it has 1 N at 1.99 Å, 1 Ge at 2.42 Å and 1 Sr at 2.86 Å, where N had 1 Ge at 1.91 Å and 3 Sr at 2.54 to 2.73 Å (of which 2 Sr are now 3.02 to 3.41 Å away), and lies 0.8 Å off the site, and one Sr atom has moved 1.0 Å away from the defect's site.", "That near the valence-band top, and at so high a charge, (+3/+2) may not lie in the gap at all, given the error of the correction for the cell's size.", "The study in r²SCAN has these doubts, which the hybrid hasn't tested. A separate search, for the crystal's doping limits, found this defect lower, with a formation energy at the valence-band top of −0.68 eV at a charge of +5 and −0.01 eV at +4, though perhaps on another site. So a stable charge or a level may be missing or wrong here.", "The charge +1 is stable by only 0.08 eV, which is within this method's error, so it may not be stable at all. In the study in r²SCAN, the last hole at a charge of +3 is bound hardly more deeply, if at all, than one that traps itself in the perfect crystal, which gains perhaps 0.23 eV with its self-interaction avoided. So it may belong or pass to the host, and that charge may not be stable."], "on_the_method": {"known_error": "This sort of defect wasn't checked systematically, but donors' levels deeper than 0.1 eV were 0.3 eV from measured ones on average, and anion vacancies' 0.5 eV."}}, "run_times": {"this_property": ["Our DFT code, r²SCAN single point (56 atoms, 8 k-points): 30 s on 4 vCPUs (AMD EPYC).", "Our DFT code, HSE06 single point with band energies (56 atoms, 6 k-points, bands at 1 k-point): 3.9 min on 32 vCPUs (AMD EPYC).", "Our DFT code, r²SCAN single point with band energies (56 atoms, 45 k-points, bands at 4 k-points): 21 s on 16 vCPUs (AMD EPYC).", "Our DFT code, r²SCAN DFPT Γ-point phonons, permittivity and Born charges with their ground state (56 atoms, 16 k-points, further k-points of its own for the field's response): 6.5 min on 16 vCPUs (AMD EPYC).", "pydefect, finite-size charge corrections, 22 runs: 2 to 3 s each on 4 vCPUs (AMD EPYC), summing to 49 s.", "Its runs, timed or not, include those on the perfect crystal, and the semilocal search for the defect's structures."]}}